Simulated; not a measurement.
{"formula": "ReTe2Cl12", "space_group": "P-1", "property": "electric field gradients and quadrupole couplings", "method": {"name": "r²SCAN+rVV10", "program": "dft", "known_error": "In our tests on 74 crystals, none a known magnet or with a U, 83 quadrupole couplings lay typically 10% from the measured ones, but small ones can be far off, and in four salts with nearly degenerate d orbitals Fe's Mössbauer splittings were mostly 1.6 to 3 times too large."}, "notes": ["The gradients are for atoms at rest. Vzz is the tensor's principal value of largest size. A coupling is the size of eQVzz/h, for the isotope's tabulated quadrupole moment Q (Stone, IAEA, INDC(NDS)-0833, 2021). A site's number counts its element's sites in the structure's order. The gradients are calculated with harder PAW data than usual, which can change the gradients at elements other than Re by about a tenth.", "Spin–orbit coupling is left out, which can move the gradients at and beside Re and Te. In our tests it moved some heavy elements' by next to nothing, and Bi's in Bi₂Se₃ by over half.", "The gradients are those of the magnetic state, whose order, uneven filling of the orbitals or slight distortion can give a site a gradient or an asymmetry that the structure's symmetry forbids. Where it makes a site's atoms differ, the largest is given. An NQR line leaves out the hyperfine field of that order, which would split it.", "The remaining notes are on the crystal's structure and ground state.", "Without a U, the gap in r²SCAN+rVV10 of a compound with moments on an open d shell can be several times too narrow.", "With spin–orbit coupling a gap in r²SCAN+rVV10 is usually too narrow, so it needn't be nearer the real one than the gap without.", "The magnetic orders were compared without spin–orbit coupling, which is strong on Re, and can change which is lowest.", "r²SCAN+rVV10 can choose the wrong magnetic order, or give one to a crystal that really has none."], "caution": "The crystal's structure or ground state is in some doubt; see the notes after the results.", "structure": {"cell": {"a": 6.472, "b": 6.933, "c": 10.589, "alpha": 71.52, "beta": 88.54, "gamma": 64.7}, "sites": [["Re", "1a", 0, 0, 0], ["Te", "2i", 0.2578, 0.5034, 0.75], ["Cl", "2i", -0.0026, 0.2408, 0.7845], ["Cl", "2i", 0.0283, 0.2646, 0.4342], ["Cl", "2i", 0.0789, 0.2218, 0.1018], ["Cl", "2i", 0.3989, 0.7818, 0.0104], ["Cl", "2i", 0.4383, 0.7429, 0.6941], ["Cl", "2i", 0.4897, 0.2633, 0.6387]], "relaxed_in": "r²SCAN+rVV10", "starting_structure": "a calculated one from the Materials Project"}, "values": {"sites": {"Re": {"Vzz_1e21_V_per_m2": 1.06, "asymmetry": 0.36, "Vzz_axis": "at 25° to its shortest bond (to Cl)", "isotope": "187Re", "quadrupole_coupling_size_MHz": 49.5, "highest_NQR_line_MHz": 14.5}, "Te": {"Vzz_1e21_V_per_m2": -26.3, "asymmetry": 0.04}, "Cl1": {"Vzz_1e21_V_per_m2": 14.2, "asymmetry": 0.64, "isotope": "35Cl", "quadrupole_coupling_size_MHz": 28.1, "highest_NQR_line_MHz": 15.0}, "Cl2": {"Vzz_1e21_V_per_m2": 28.1, "asymmetry": 0.05, "isotope": "35Cl", "quadrupole_coupling_size_MHz": 55.6, "highest_NQR_line_MHz": 27.8}, "Cl3": {"Vzz_1e21_V_per_m2": 14.6, "asymmetry": 0.51, "isotope": "35Cl", "quadrupole_coupling_size_MHz": 28.8, "highest_NQR_line_MHz": 15.0}, "Cl4": {"Vzz_1e21_V_per_m2": 15.2, "asymmetry": 0.42, "isotope": "35Cl", "quadrupole_coupling_size_MHz": 30.0, "highest_NQR_line_MHz": 15.4}, "Cl5": {"Vzz_1e21_V_per_m2": 27.6, "asymmetry": 0.03, "isotope": "35Cl", "quadrupole_coupling_size_MHz": 54.5, "highest_NQR_line_MHz": 27.2}, "Cl6": {"Vzz_1e21_V_per_m2": 28.3, "asymmetry": 0.02, "isotope": "35Cl", "quadrupole_coupling_size_MHz": 56.0, "highest_NQR_line_MHz": 28.0}}}, "ground_state": {"method": "r²SCAN+rVV10", "program": "dft", "energy_above_hull_meV_per_atom": 0, "magnetic_order": "antiferromagnetic"}, "notes_on_the_results": {"notes": ["By Löwdin's projections, Re's d orbitals hold 5.29 electrons, and dxy + dx²−y² − (dxz + dyz)/2 − dz² is +0.01, with z along the axis of Vzz. These counts move charge from anions to cations, so they compare only between sites with like neighbours, and to about 0.03 electron. A positive imbalance makes Vzz more positive, but uneven p orbitals, which aren't counted, often outweigh it.", "The remaining notes are on the crystal's structure and ground state.", "The ground state's band edges weren't searched for again with spin–orbit coupling, so its gap with that may be too wide."]}, "run_times": {"this_property": ["r²SCAN+rVV10 single point with electric field gradients (30 atoms, 54 k-points, spin-polarised, 800 eV cutoff): 4.8 min on 16 vCPUs (AMD EPYC).", "r²SCAN+rVV10 single point (30 atoms, 54 k-points, spin-polarised): 68 s on 16 vCPUs (AMD EPYC).", "Together these used 94 vCPU-minutes."]}}